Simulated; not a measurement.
{"formula": "Mg4PtSn", "space_group": "C2/c", "property": "electric field gradients and quadrupole couplings", "method": {"name": "r²SCAN", "program": "dft", "known_error": "These runs use's own PAW data, which differ from the ground state's."}, "notes": ["The gradients are for atoms at rest. Vzz is the tensor's principal value of largest size. A coupling is the size of eQVzz/h, for the isotope's tabulated quadrupole moment Q (Stone, IAEA, INDC(NDS)-0833, 2021). A site's number counts its element's sites in the structure's order.", "Spin–orbit coupling is left out, which can move the gradients at and beside Pt and Sn. In our tests it moved some heavy elements' by next to nothing, and Bi's in Bi₂Se₃ by over half.", "We haven't compared a gradient at Pt with measurement, so the known error doesn't cover it."], "caution": "Some of these results are doubtful; see the notes after them.", "structure": {"cell": {"a": 7.958, "b": 12.558, "c": 5.534, "beta": 108.27}, "sites": [["Mg", "8f", 0.1082, 0.1693, 0.0473], ["Mg", "8f", 0.2149, 0.4273, 0.3682], ["Pt", "4e", 0, 0.0031, 0.25], ["Sn", "4e", 0, 0.6316, 0.25]], "relaxed_in": "r²SCAN", "starting_structure": "a calculated one from the Alexandria database"}, "values": {"sites": {"Mg1": {"Vzz_1e21_V_per_m2": -1.71, "asymmetry": 0.57, "isotope": "25Mg", "quadrupole_coupling_size_MHz": 8.23, "highest_NQR_line_MHz": 2.34}, "Mg2": {"Vzz_1e21_V_per_m2": -1.53, "asymmetry": 0.7, "isotope": "25Mg", "quadrupole_coupling_size_MHz": 7.38, "highest_NQR_line_MHz": 2.05}, "Pt": {"Vzz_1e21_V_per_m2": -37.7, "asymmetry": 0.48, "Vzz_axis": "along c (towards a neighbouring Pt)"}, "Sn": {"Vzz_1e21_V_per_m2": 9.5, "asymmetry": 0.95}}}, "ground_state": {"method": "r²SCAN", "program": "dft", "energy_above_hull_meV_per_atom": 67, "magnetic_order": "none"}, "notes_on_the_results": {"notes": ["By Löwdin's projections in the DFT code, Pt's d orbitals hold 9.46 electrons, and dxy + dx²−y² − (dxz + dyz)/2 − dz² is +0.11, with z along the axis of Vzz. These counts move charge from anions to cations, so they compare only between sites with like neighbours, and to about 0.03 electron. A positive imbalance makes Vzz more positive, but uneven p orbitals, which aren't counted, often outweigh it.", "The gradient at Pt is what is left of large parts that cancel.", "At Mg1, Mg2 and Sn, a coarser mesh of k-points may change the gradient by up to a quarter, or by 0.04 × 10²¹ V/m² where it is small.", "Where the asymmetry is near 1, Vzz's sign and axis say little."]}, "run_times": {"this_property": ["r²SCAN single point with electric field gradients (12 atoms, 768 k-points): 97 s on 4 vCPUs (Intel Xeon).", "r²SCAN single point with electric field gradients on a coarser k-mesh as a check (12 atoms, 384 k-points): 1.8 min on 4 vCPUs (Intel Xeon).", "r²SCAN single point (12 atoms, 384 k-points): 22 s on 16 vCPUs (AMD EPYC).", "Together these used 19 vCPU-minutes."]}}